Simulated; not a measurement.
{"formula": "Sr2IrGa7", "space_group": "P-4m2", "property": "optical response and colour of a metal", "method": {"name": "r²SCAN", "program": "dft", "known_error": "In our tests on 21 metals, its reflectance near 633 nm missed the measured one by 4 percentage points in the median, but by 19 to 28 in copper, TiN and AuAl₂, and in an earlier test by 38 in VN."}, "notes": ["The spectrum is that of independent particles, without local fields or spin–orbit coupling. The free electrons' damping isn't calculated, but taken as 0.1 eV. The transitions between bands are smeared by 0.1 eV, and their lifetimes, which would smooth peaks and dips, are left out.", "A reflectance is a flat surface's at normal incidence, and the colour is that of its mirror reflection in daylight. They and ε are means over polarisations. The film is free-standing and has that mean ε, and the sunlight is AM1.5G. The sphere is far smaller than the wavelength, and a value for a range is a mean over photon energy.", "The lowest plasmon is taken as the first energy at which ε₁ rises through zero with an ε₂ under 2, or under 5 if that zero is sharp. The strongest peak of energy loss can lie far higher. Over 8 eV ε₁ often grazes zero, so the plasmon can be many eV wide, and another zero could have counted. Its energy hasn't been tested against measurement."], "structure": {"cell": {"a": 4.292, "c": 10.919}, "sites": [["Sr", "2g", 0, 0.5, 0.2462], ["Ir", "1a", 0, 0, 0], ["Ga", "1b", 0.5, 0.5, 0], ["Ga", "1c", 0.5, 0.5, 0.5], ["Ga", "1d", 0, 0, 0.5], ["Ga", "2g", 0, 0.5, 0.6365], ["Ga", "2g", 0, 0.5, 0.8736]], "relaxed_in": "r²SCAN", "starting_structure": "a calculated one from the Alexandria database"}, "values": {"unscreened_plasma_energy_of_free_electrons_eV": 4.72, "least_unscreened_plasma_energy_over_polarisations_eV": 3.44, "polarisation_of_plasmon_and_onset": "across c", "lowest_plasmon_eV": 13.31, "interband_onset_eV": null, "reflectance_percent": {"450 nm": 56, "550 nm": 61, "633 nm": 59, "650 nm": 58}, "permittivity_at_633_nm": {"ε1": 0.32, "ε2": 31}, "interband_ε2": {"0.5 eV": 69, "0.75 eV": 33, "1 eV": 23, "1.25 eV": 17, "1.5 eV": 14, "2 eV": 30, "3 eV": 14, "5 eV": 7.3}, "colour_CIELAB": {"L*": 82, "a*": -2, "b*": 4, "C*": 4}, "sunlight_absorbed_by_an_opaque_piece_percent": 40, "daylight_through_a_10_nm_film_percent": 18, "width_of_hyperbolic_range_eV": 0.0, "absorption_of_a_small_sphere_in_water_um2_per_um3": {"400 to 700 nm": 14, "700 to 1350 nm": 6.1}, "mean_interband_ε2_from_800_to_2500_nm": 27}, "ground_state": {"method": "r²SCAN", "program": "dft", "energy_above_hull_meV_per_atom": 82, "magnetic_order": "none"}, "notes_on_the_results": {"notes": ["The free electrons' plasma energy is 4.72 eV (5.2 across c and 3.4 along c). The plasmon is given for light polarised across c, where the crystal conducts best. That polarisation's ε₁ first rises through zero at 1.45 eV, but with an ε₂ of 12 that is too damped to count as a plasmon. The lowest zero that is sharp, or has little loss, is the plasmon at 13.31 eV.", "Up to 8 eV, the mean ε₂ of the transitions between bands has a local peak of 31 at 1.9 eV. For light polarised across c, the ε₂ of the transitions between bands is already over 1 at 0.3 eV, the lowest energy that is looked at, so no onset is given. A clear window, in which it stays under 1 just above the plasmon, is looked for only where the plasmon lies under 5 eV.", "At 633 nm, by axis, ε is −3.1 + 36i across c and 7.1 + 21i along c. Depending on the polarisation, it reflects 64% across c and 50% along c, a contrast of 14 points.", "Between 0.5 and 5 eV, a small sphere of it in water absorbs with its most prominent peak at 1.43 eV, where its cross-section for each volume is 11 μm² per μm³ and ε is −1.9 + 12i for the polarisation that absorbs most. By 5 eV that cross-section has risen further, to 75. The sphere's plasmon needs ε₁ near −3.5 and a small ε₂.", "From 1.02 eV to 1.45 eV, ε₁ is negative for one polarisation and positive for another, and that is the widest of several such stretches. But to count as hyperbolic it has to be larger in size than ε₂ in both, and no such range is 0.05 eV wide. Within that stretch it comes nearest at 1.24 eV, where ε is −15 + 17i across c and 6.2 + 21i along c."]}, "run_times": {"this_property": ["r²SCAN single point with independent-particle optics (10 atoms, 294 k-points, 147-point k-mesh for the optics, 139 bands, k·p interpolation between the k-points): 2.5 min on 4 vCPUs (Intel Xeon)."]}}